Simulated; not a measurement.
{"formula": "Sr3Sc2Bi4", "space_group": "C2/m", "property": "electric field gradients and quadrupole couplings", "method": {"name": "r²SCAN+rVV10", "program": "dft", "known_error": "In our tests on 74 crystals, 83 quadrupole couplings of various elements lay typically 10% from the measured ones, and within 25% four times in five, though small ones can be far off."}, "notes": ["The gradients are for atoms at rest. Vzz is the tensor's principal value of largest size. A coupling is the size of eQVzz/h, for the isotope's tabulated quadrupole moment Q (Stone, IAEA, INDC(NDS)-0833, 2021, and for Bi arXiv:2503.19488). A site's number counts its element's sites in the structure's order. The gradients are calculated with harder PAW data than usual, which can change the gradients at elements other than Bi by about a tenth.", "Spin–orbit coupling is left out, which can move the gradients at and beside Bi. In our tests it moved some heavy elements' by next to nothing, and Bi's in Bi₂Se₃ by over half.", "The remaining notes are on the crystal's structure and ground state.", "The ground state's two gaps alone don't show whether spin–orbit coupling has inverted the bands.", "Without spin–orbit coupling, the gap in r²SCAN+rVV10 of a compound of Pb, Bi or Po can be far wider than the real one, as it is in PbTe and Bi₂Te₃.", "With spin–orbit coupling a gap in r²SCAN+rVV10 is usually too narrow, unless the bands are inverted, so it needn't be nearer the real one than the gap without."], "structure": {"cell": {"a": 15.142, "b": 4.785, "c": 10.553, "beta": 124.25}, "sites": [["Sr", "2a", 0, 0, 0], ["Sr", "4i", 0.3657, 0, 0.2636], ["Sc", "4i", 0.3212, 0, 0.6505], ["Bi", "4i", 0.0877, 0, 0.4037], ["Bi", "4i", 0.3224, 0, 0.916]], "relaxed_in": "r²SCAN+rVV10", "starting_structure": "a calculated one from the Alexandria database"}, "values": {"sites": {"Sr1": {"Vzz_1e21_V_per_m2": 6.57, "asymmetry": 0.12, "isotope": "87Sr", "quadrupole_coupling_size_MHz": 48.5, "highest_NQR_line_MHz": 8.07}, "Sr2": {"Vzz_1e21_V_per_m2": 1.43, "asymmetry": 0.49, "isotope": "87Sr", "quadrupole_coupling_size_MHz": 10.6, "highest_NQR_line_MHz": 1.72}, "Sc": {"Vzz_1e21_V_per_m2": -2.74, "asymmetry": 0.61, "isotope": "45Sc", "quadrupole_coupling_size_MHz": 14.6, "highest_NQR_line_MHz": 3.0}, "Bi1": {"Vzz_1e21_V_per_m2": 11.8, "asymmetry": 0.2, "Vzz_axis": "at 57° to its shortest bond (to Sc)", "isotope": "209Bi", "quadrupole_coupling_size_MHz": 120, "highest_NQR_line_MHz": 19.9}, "Bi2": {"Vzz_1e21_V_per_m2": -20.4, "asymmetry": 0.42, "Vzz_axis": "along c (towards a neighbouring Sc)", "isotope": "209Bi", "quadrupole_coupling_size_MHz": 209, "highest_NQR_line_MHz": 34.3}}}, "ground_state": {"method": "r²SCAN+rVV10", "program": "dft", "energy_above_hull_meV_per_atom": 75, "magnetic_order": "none"}, "notes_on_the_results": {"notes": ["By Löwdin's projections, Bi1's p orbital along the axis of Vzz holds 1.33 electrons, and the two across it 1.38 each on average; Bi2's p orbital along the axis of Vzz holds 1.33 electrons, and the two across it 1.31 each on average. These counts move charge from anions to cations, so they compare only between sites with like neighbours, and to about 0.03 electron. In our tests an imbalance of under 0.2 electron followed the gradient poorly."]}, "run_times": {"this_property": ["r²SCAN+rVV10 single point with electric field gradients (9 atoms, 135 k-points, 800 eV cutoff): 18 s on 16 vCPUs (AMD EPYC).", "r²SCAN+rVV10 single point (9 atoms, 135 k-points): 13 s on 16 vCPUs (AMD EPYC).", "Together these used 8.3 vCPU-minutes."]}}